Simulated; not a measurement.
{"formula": "Ba2InGa3Al4", "space_group": "P-4m2", "property": "electric field gradients and quadrupole couplings", "method": {"name": "r²SCAN", "program": "dft", "known_error": "In our tests on 74 crystals, 83 quadrupole couplings of various elements lay typically 10% from the measured ones, and within 25% four times in five, though small ones can be far off."}, "notes": ["The gradients are for atoms at rest. Vzz is the tensor's principal value of largest size. A coupling is the size of eQVzz/h, for the isotope's tabulated quadrupole moment Q (Stone, IAEA, INDC(NDS)-0833, 2021). A site's number counts its element's sites in the structure's order.", "Spin–orbit coupling is left out, which can move the gradients at and beside In. In our tests it moved some heavy elements' by next to nothing, and Bi's in Bi₂Se₃ by over half."], "caution": "Some of these results are doubtful; see the notes after them.", "values": {"sites": {"Ba": {"Vzz_1e21_V_per_m2": 4.03, "asymmetry": 0.13, "isotope": "137Ba", "quadrupole_coupling_size_MHz": 23.0, "highest_NQR_line_MHz": 11.5}, "In": {"Vzz_1e21_V_per_m2": -12.3, "asymmetry": 0.0, "isotope": "115In", "quadrupole_coupling_size_MHz": 230, "highest_NQR_line_MHz": 38.4}, "Ga1": {"Vzz_1e21_V_per_m2": -7.33, "asymmetry": 0.0, "isotope": "69Ga", "quadrupole_coupling_size_MHz": 30.3, "highest_NQR_line_MHz": 15.1}, "Ga2": {"Vzz_1e21_V_per_m2": -0.79, "asymmetry": 0.04, "isotope": "69Ga", "quadrupole_coupling_size_MHz": 3.27, "highest_NQR_line_MHz": 1.63}, "Al1": {"Vzz_1e21_V_per_m2": -1.71, "asymmetry": 0.0, "Vzz_axis": "along c", "isotope": "27Al", "quadrupole_coupling_size_MHz": 6.06, "highest_NQR_line_MHz": 1.82}, "Al2": {"Vzz_1e21_V_per_m2": -1.77, "asymmetry": 0.0, "Vzz_axis": "along c", "isotope": "27Al", "quadrupole_coupling_size_MHz": 6.27, "highest_NQR_line_MHz": 1.88}, "Al3": {"Vzz_1e21_V_per_m2": 0.8, "asymmetry": 0.29, "Vzz_axis": "at right angles to c", "isotope": "27Al", "quadrupole_coupling_size_MHz": 2.85, "highest_NQR_line_MHz": 0.842}}}, "structure": {"cell": {"a": 4.612, "c": 11.104}, "sites": [["Ba", "2g", 0, 0.5, 0.2544], ["In", "1a", 0, 0, 0], ["Ga", "1b", 0.5, 0.5, 0], ["Ga", "2g", 0, 0.5, 0.6272], ["Al", "1c", 0.5, 0.5, 0.5], ["Al", "1d", 0, 0, 0.5], ["Al", "2g", 0, 0.5, 0.8635]], "relaxed_in": "r²SCAN", "starting_structure": "a calculated one from the Alexandria database"}, "ground_state": {"method": "r²SCAN", "program": "dft", "energy_above_hull_meV_per_atom": 25, "magnetic_order": "none"}, "notes_on_the_results": {"notes": ["By Löwdin's projections, Al1's p orbital along the axis of Vzz holds 0.70 electrons, and the two across it 0.60 each on average; Al2's p orbital along the axis of Vzz holds 0.71 electrons, and the two across it 0.60 each on average; Al3's p orbital along the axis of Vzz holds 0.67 electrons, and the two across it 0.70 each on average. These counts move charge from anions to cations, so they compare only between sites with like neighbours, and to about 0.03 electron. In our tests an imbalance of under 0.2 electron followed the gradient poorly.", "At Ba, In, Ga1 and Ga2, a coarser mesh of k-points may change the gradient by up to a quarter, or by 0.04 × 10²¹ V/m² where it is small."]}, "run_times": {"this_property": ["r²SCAN single point with electric field gradients (10 atoms, 1,620 k-points): 20 s on 16 vCPUs (AMD EPYC).", "r²SCAN single point with electric field gradients (10 atoms, 784 k-points): 42 s on 4 vCPUs (AMD EPYC).", "r²SCAN single point (10 atoms, 384 k-points): 34 s on 4 vCPUs (AMD EPYC).", "Together these used 10 vCPU-minutes."]}}